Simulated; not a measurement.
{"film": "amorphous InGaZnO₄", "defect": "an oxygen vacancy", "method": "Plane-wave PAW DFT in VASP 6.6.1, with the potentials In_d, Ga_d_GW, Zn, O and H, at 450 eV, in a periodic amorphous cell of about 72 metal atoms, made self-consistent at the one k-point (¼, ¼, ¼). Each run begins with a rough one in PBEsol, which in a charged cell gives a BRMIX warning, as it starts from neutral atoms. Every run is a single point at a structure that r²SCAN relaxed in our DFT code, in a cell that a learned potential had quenched. A defect's structure is a minimum from a search about one site. It needn't be the lowest there, nor its charge the stable one. The cell has one defect for about 100 O, and a uniform background cancels any charge. Its O are matched to the perfect film's by the least movement, which also names any vacant site, and a distance from the defect is from the nearest of that site and its H. r²SCAN and LAK are meta-GGAs, and HSE06 is a screened hybrid. A quadrupole coupling, as NMR sees it, is C_Q = eQV_zz/h, where V_zz is the largest principal value in size of the electric field gradient at the nucleus, with the atoms at rest and no spin. η is that tensor's asymmetry, from 0 to 1, and near 1 the sign of C_Q means little. Q is 2.85783 for ²H, −25.58 for ¹⁷O, 772 for ¹¹⁵In, 107 for ⁷¹Ga and 122 for ⁶⁷Zn, in mb (Pyykkö, Mol. Phys. 116, 1328, 2018), the last good to 8%. The cores are frozen, so their polarisation is left out. The atoms described are any H, any hydroxyl's O, the nearest metal to any H on metal and, where electrons are trapped, the nearby metal or pair of metals whose spheres gain most s electrons in r²SCAN. Beside an H, those must also match the metals that hold the electrons in our DFT code. If that leaves no O or no metal, the most changed one is added, which is that within 4 Å whose 1s level the defect moves most, up or down. In, Ga and Zn count as bonded to O within 2.65, 2.35 and 2.5 Å, and to H within 2.45, 2.2 and 2.25, and H to O within 1.3.", "film's_making": "The film is modelled by 8 cubic, periodic and stoichiometric cells of 168 atoms, with no surface and no hydrogen of their own. A learned potential cooled each from a melt, at 10 K/ps from 1,900 to 700 K, at no pressure. r²SCAN relaxed the cells to zero pressure, though a cube keeps a shear stress of about 1 GPa, and aged them: it put a vacancy (neutral, and +2) or a proton at each O, or a hydride beside each metal atom, relaxed, undid that and relaxed again, and kept any form that was over 0.04 eV lower with no O–O or metal–metal bond. A wider search can still find lower ones. A sputtered or ALD film isn't made so, and its structure may differ.", "known_errors": "Against PySCF's r²SCAN with all electrons in 11 small molecules, the gradients at In, Ga and Zn were on average 10 to 12% too small with the usual potentials, and 2 to 4% with semicore ones, which free the next s and p shells. With either they were about 4% too small at O, and 3% too large at H. In four cells of amorphous InGaZnO₄, semicore potentials raised In's by 10%, Ga's by 9% and Zn's by 4%. No value here is corrected for that. In five defects' cells with the usual potentials, a cutoff of 600 eV or four k-points moved an element's in r²SCAN by under 1% on average. No larger cell was tried, and no second code has repeated a film.", "lab_check": "Against seven measured couplings of Zn, Ga and O in crystalline oxides and hydroxides, r²SCAN's median miss was 20%, which misses our bar of 15%, LAK's 20% and HSE06's 18%. r²SCAN's were 20 to 26% too small at three Ga, 43% at the one Zn, and up to 17% too large at three O. With semicore potentials, which we tried afterwards, its median miss was 18%. We found none at In or H, or in a film.", "series": "Quadrupole couplings: oxygen vacancies in amorphous InGaZnO₄", "cell": {"name": "cell 6, site 131", "atoms_with_no_defect": "In24 Ga24 Zn24 O96", "side_Å": 12.75, "film's_density_g/cm³": 5.84}, "charge": "+2", "metals_about_the_vacant_site_in_the_perfect_film": "InGaZn2", "atoms_within_4_Å_of_the_defect_or_described_below,_by_their_numbers_in_this_cell,_xyz_in_Å": "the vacant site: 0.00 0.00 0.00; O 100: 0.13 1.84 0.47; Zn 66: 0.18 0.55 1.82; Ga 47: 0.24 1.59 -1.28; Zn 59: -2.25 -1.03 0.42; O 120: -1.67 -0.03 1.94; O 138: 1.33 -1.21 1.85; O 87: -0.11 0.33 -2.60; O 123: 1.76 -1.50 -1.73; O 74: -2.54 -0.73 -1.39; In 5: 2.64 -1.39 0.11; Ga 25: -1.21 -1.11 -2.68; O 122: 1.93 1.91 -1.85; O 142: -1.27 2.66 -1.71; Zn 52: -2.82 1.23 -1.60; O 85: 3.47 0.53 0.15; O 159: 1.61 1.30 2.93; Zn 50: 0.25 3.58 1.34; In 17: 1.97 -0.08 -3.29; O 106: -3.55 1.65 0.07; O 77: -0.68 -2.85 -2.61; O 99: 1.46 -3.66 0.11; Zn 65: -1.78 -1.52 3.20; Zn 60: -3.40 1.00 1.86", "nuclei": [{"nucleus": "¹⁷O of atom 87", "is": "the most changed O within 4 Å", "neighbours_(and_how_many_O_each_metal_has)": "Ga at 1.81 Å (4 O), Ga at 1.86 Å (4 O), In at 2.23 Å (6 O)", "from_the_defect_Å": 2.62, "in_the_perfect_film": "Ga at 1.80 Å (4 O), Ga at 1.98 Å (5 O), In at 2.15 Å (6 O)", "moved_from_there_Å": 0.29, "in_the_perfect_film_in_r²SCAN": {"C_Q_MHz": 4.33, "η": 0.56}, "C_Q_MHz": {"r²SCAN": 5.15, "LAK": 4.85, "HSE06": 5.32}, "η": {"r²SCAN": 0.58, "LAK": 0.58, "HSE06": 0.57}}, {"nucleus": "⁶⁷Zn of atom 59", "is": "the most changed metal within 4 Å", "neighbours": "O at 1.86, 1.88 and 1.91 Å; nearest metal Zn at 2.74 Å", "from_the_defect_Å": 2.52, "in_the_perfect_film": "O at 1.94, 1.97, 2.00 and 2.07 Å; nearest metal Zn at 2.79 Å", "moved_from_there_Å": 0.54, "in_the_perfect_film_in_r²SCAN": {"C_Q_MHz": 39.7, "η": 0.35}, "C_Q_MHz": {"r²SCAN": 55.6, "LAK": 56.4, "HSE06": 56.4}, "η": {"r²SCAN": 0.29, "LAK": 0.28, "HSE06": 0.33}}], "other_atoms_within_4_Å": {"columns": "the atom (and its neighbours), its distance from the defect in Å, C_Q in MHz in the perfect film in r²SCAN, the same here in r²SCAN, LAK and HSE06, and η here in r²SCAN", "rows": ["O 100 (GaZn2, was Ga2Zn2) 1.91 4.00 5.56 5.14 5.76 0.59", "Zn 66 (4 O, was 5 O) 1.91 -18.5 30.6 31.1 31.1 0.16", "Ga 47 (4 O, was 5 O) 2.06 -8.2 32.1 32.0 33.3 0.61", "O 120 (Zn4) 2.56 2.79 -2.06 2.02 -2.13 0.98", "O 138 (In3Zn, was In3) 2.58 4.42 2.43 2.12 2.69 0.21", "O 123 (In2Zn) 2.89 5.43 4.86 4.36 5.17 0.89", "O 74 (GaZn3) 2.98 1.91 2.16 2.15 2.18 0.65", "In 5 (5 O) 2.99 294 -145 -144 -156 0.89", "Ga 25 (4 O) 3.14 -18.4 -17.5 -17.4 -18.1 0.64", "O 122 (In2Ga2) 3.28 3.35 -3.22 -3.05 3.31 0.99", "O 142 (InGa2Zn) 3.41 1.11 2.02 1.90 2.10 0.70", "Zn 52 (4 O) 3.47 -20.4 -30.5 -30.8 -31.8 0.79", "O 85 (In2GaZn, was InGaZn) 3.51 4.94 -3.06 -2.87 -3.25 0.97", "O 159 (InGaZn2) 3.59 1.46 2.62 2.57 2.66 0.28", "Zn 50 (4 O) 3.83 -21.5 21.1 21.7 21.7 0.17", "In 17 (6 O) 3.84 175 173 170 180 0.72", "O 106 (GaZn2) 3.92 2.75 5.49 5.09 5.69 0.07", "O 77 (InGa2Zn) 3.93 -2.36 -2.84 -2.64 -3.00 0.23", "O 99 (In3GaZn) 3.94 1.03 2.20 2.09 2.29 0.39", "Zn 65 (5 O) 3.97 13.1 -13.6 -13.9 -14.0 0.99", "Zn 60 (4 O) 4.00 20.4 13.3 13.5 13.4 0.88"]}, "run_times": ["r²SCAN ground state, with core levels and field gradients, in VASP, 2 runs (167 to 168 atoms): 497 to 933 s each on 16 vCPUs (Intel Xeon).", "LAK ground state, with core levels and field gradients, in VASP (167 atoms): 1,243 s on 16 vCPUs (AMD EPYC).", "HSE06 ground state, with core levels and field gradients, in VASP (167 atoms): 3,233 s on 16 vCPUs (AMD EPYC)."]}